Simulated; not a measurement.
{"formula": "Sr3Pd3Cu", "space_group": "C2/m", "property": "orbital make-up of the electronic states", "method": {"name": "r²SCAN, with Löwdin's projections of the states", "program": "our DFT code", "known_error": "In our tests on 61 crystals, our DFT code and VASP agreed within 0.05 eV on a centre and 1 point on a share nine times in ten, but another choice of orbitals often changes a share by 10 to 60% of itself, and typically moves a centre by 0.1 eV, or by 0.3 for an early metal's d and 0.7 for a metal's p."}, "notes": ["Our DFT code projects the states on free atoms' orbitals, made orthogonal by Löwdin's method, and our own script averages over energy, so counts and shares are approximate.", "A shell's centre is the mean energy of the middle 80% of its filled states, over all its element's atoms, and its marks are the means around their 10% and 90% points. Its count includes its share of the bonds, so a formally empty shell has one too.", "Energies are from the Fermi level, and states are counted down to −12 eV. A shell may have gaps between its marks, so its centre is a mean and needn't be a level. Weight in a distant band can pull a mark far out, and the centre too.", "Densities of states are of both spins, and are converged to about 5%, except beside narrow peaks and in dips. Those at the Fermi level are averaged over about 0.1 eV, so beside a steep edge they take in its tail.", "The empty d shell of Sr is projected on for the shares, and not for the counts.", "The d shell of Sr is wide enough to take in part of the neighbours' states, so its weight at the Fermi level can be too high."], "caution": "Some of these results are doubtful; see the notes after them.", "structure": {"cell": {"a": 11.118, "b": 4.366, "c": 15.242, "beta": 110.7}, "sites": [["Sr", "4i", 0.0362, 0, 0.3892], ["Sr", "4i", 0.1018, 0, 0.922], ["Sr", "4i", 0.2497, 0, 0.2363], ["Pd", "4i", 0.3618, 0, 0.4581], ["Pd", "4i", 0.3912, 0, 0.9201], ["Pd", "4i", 0.4505, 0, 0.759], ["Cu", "4i", 0.2583, 0, 0.5978]], "relaxed_in": "r²SCAN", "starting_structure": "a calculated one from the Alexandria database"}, "values": {"filled_shells": {"Pd 4d": {"electrons_per_atom": 9.7, "centre_eV": -2.59, "lower_mark_eV": -3.4, "upper_mark_eV": -1.5}, "Cu 3d": {"electrons_per_atom": 9.8, "centre_eV": -2.44, "lower_mark_eV": -3.4, "upper_mark_eV": -1.4}}, "states_at_the_fermi_level_per_eV_per_atom": 0.3, "mean_states_per_eV_per_atom_in_ranges_from_the_fermi_level": {"−1.5 to 0 eV": 0.62, "−0.3 to 0 eV": 0.24, "0 to 0.3 eV": 0.36, "0 to 1.5 eV": 0.45}, "shares_at_the_fermi_level_percent": {"Sr 4d": 42, "Pd 4d": 14, "Cu 3d": 4, "the rest": 40}, "states_at_the_fermi_level_per_eV_per_atom_of_its_element": {"Sr 4d": 0.29, "Pd 4d": 0.098, "Cu 3d": 0.077}}, "ground_state": {"method": "r²SCAN", "program": "our DFT code", "energy_above_hull_meV_per_atom": 34, "magnetic_order": "none"}, "notes_on_the_results": {"notes": ["Within 1.5 eV of the Fermi level the density of states, per eV and atom and averaged over about 0.1 eV, is highest (2.30) at the lower end of that range. Within 1.5 eV of the Fermi level it is lowest (0.23) at −0.15 eV.", "The rest of the states lies in shells that aren't named, such as most elements' outer s, or in no orbital, as between the atoms. At the Fermi level it is so large that the named shells are a poor description. Most metals' empty p shells aren't projected on, so their neighbours' counts and shares take in part of that weight."]}, "run_times": {"this_property": ["Our DFT code, r²SCAN single point with density of states, 2 runs (14 atoms, 9×9×9 k-mesh, 16×16×16 k-mesh for the density of states): 7.3 to 8.0 min each on 16 vCPUs (Intel Xeon).", "Of these, the runs added for the analysis of the shells (methods run: r²SCAN) used 2.0 vCPU-hours.", "Of these, the runs added for the analysis of the Fermi level (methods run: r²SCAN) used 2.1 vCPU-hours.", "A calculation may also rest on runs that weren't added for it."]}}